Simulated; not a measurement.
{"formula": "FeRuP", "space_group": "Pnma", "property": "relaxed structure and formation energy", "method": {"name": "r²SCAN", "program": "dft", "known_error": "On magnetic metals in our tests, it missed measured formation enthalpies by 0.08 eV per atom and volumes by 2% on average. Its competing phases and elements may have used any of our builds. Put on one zero, their energies agreed within 0.13 meV per atom in nine of ten, but about one magnetic run in fifty ended in another state."}, "notes": ["A learned potential took the relaxation's first steps, and DFT finished it. No distortion of lower symmetry was looked for, except any that an order of spins or orbitals brings, so the crystal may be unstable against one.", "The hull is built from a list of measured and predicted phases of these elements, in the same method. Most of those were relaxed by a learned potential and then loosely by DFT, which in a few left the potential's cell as it was.", "In our tests the cohesive energies of 22 transition metals missed by 0.4 eV per atom on average, and a compound carries its elements' errors in proportion.", "The states at the Fermi level are averaged over about 0.1 eV.", "Our list of phases has no other structure of this formula, so none was compared.", "r²SCAN puts the magnetic metals Cr, Fe and Co too low in energy beside many of their compounds, so one that has been made can seem unstable, most of all where that element is among its competing phases. In our tests, the formation energies of CoSb, Co₂P, Zr₂Co, HfCo₂, FeGe, FeSi and Cr₃Si lay about 0.1 to 0.2 eV per atom above measured ones, but those of Pt's alloys with Cr or Fe (CrPt₃, FePt, FePt₃ and Fe₃Pt) lay about as far below.", "r²SCAN can give a metal moments that are too large, or that the real one lacks, and can choose the wrong order."], "caution": "Some of these results are doubtful; see the notes after them.", "values": {"formation_energy_eV_per_atom": -0.393, "energy_above_hull_meV_per_atom": 33, "cohesive_energy_eV_per_atom": 5.18, "band_gap_eV": 0.0, "states_at_fermi_level_per_eV_per_atom": 0.51, "unenhanced_sommerfeld_coefficient_mJ_per_K2_per_mol_of_atoms": 1.21, "density_g_per_cm3": 8.82, "volume_Å3_per_atom": 11.8, "magnetic_order": "antiferromagnetic", "kind_of_order_is_decided_in_this_method": true, "net_moment_μB_per_formula_unit": 0.0, "dimensions_of_bonding": 3, "is_polar": false, "nearest_neighbours_Å": {"Fe–P": 2.2, "Ru–P": 2.32}, "neighbours": {"Fe": "4 P (1 at 2.20, 1 at 2.21 and 2 at 2.31 Å), 2 Fe at 2.62 Å and 6 Ru at 2.66 to 2.79 Å [FeP₄ tetrahedron, angles 100 to 115°]", "Ru": "5 P (1 at 2.32, 2 at 2.47 and 2 at 2.69 Å), 6 Fe at 2.66 to 2.79 Å and 4 Ru (2 at 2.91 and 2 at 3.06 Å) [1 more P at 3.31 Å]", "P": "4 Fe (1 at 2.20, 1 at 2.21 and 2 at 2.31 Å) and 5 Ru (1 at 2.32, 2 at 2.47 and 2 at 2.69 Å)"}, "lowest_mixture_of_other_formulas": [{"formula": "Ru3P2", "space_group": "P-3m1", "share_of_atoms": 0.556, "formation_energy_eV_per_atom": -0.557, "structure_is_from": "Alexandria"}, {"formula": "Fe3P", "space_group": "I-4", "share_of_atoms": 0.444, "formation_energy_eV_per_atom": -0.264, "structure_is_from": "the Materials Project"}], "energy_above_that_mixture_meV_per_atom": 33}, "structure": {"cell": {"a": 5.712, "b": 3.748, "c": 6.612}, "sites": [["Fe", "4c", 0.1401, 0.25, 0.0683], ["Ru", "4c", 0.0173, 0.25, 0.6676], ["P", "4c", 0.2577, 0.25, 0.3846]], "relaxed_in": "r²SCAN", "before_relaxation": {"source": "a calculated one from the Open Quantum Materials Database", "space_group": "Pnma", "cell": {"a": 5.716, "b": 3.724, "c": 6.63}, "sites": [["Fe", "4c", 0.142, 0.25, 0.0692], ["Ru", "4c", 0.0218, 0.25, 0.6673], ["P", "4c", 0.2642, 0.25, 0.383]]}}, "notes_on_the_results": {"notes": ["Through its 4 P, Fe shares edges with 2 Fe and 6 Ru, and corners with 8 Fe (Fe–P–Fe 109 to 125°) and 8 Ru. Through its 5 P, Ru shares edges with 6 Fe and 6 Ru, and corners with 8 Fe and 8 Ru (Ru–P–Ru 136 to 139°).", "The formation energy is relative to ferromagnetic bcc Fe, hcp Ru and black P (measured enthalpies usually start from red P or else from white P, which lies higher).", "The relaxed crystal is itself among the listed phases, one from OQMD.", "In its magnetic order, a distortion strains the crystal by up to 0.7% and shifts atoms by up to 0.01 Å, which is averaged out in the structure that is given."]}, "run_times": {"relaxation_and_ground_state": ["The learned potential PET-OMat, first guess at the structure, which DFT may not use (12 atoms): 12 s on 4 vCPUs (Intel Xeon).", "r²SCAN single point, 2 runs (12 atoms): 14 s (320 k-points, light settings) and 15 s (72 k-points, spin-polarised) on 4 vCPUs (AMD EPYC).", "r²SCAN single point, 28 runs (spin-polarised): from 8 s (12 atoms, 360 k-points, light settings) to 80 s (24 atoms, 360 k-points) on 16 vCPUs (AMD EPYC), summing to 10 min.", "r²SCAN relaxation, 7 runs (spin-polarised): from 23 s (12 atoms, 280 k-points, 7 steps) to 73 s (24 atoms, 189 k-points, 6 steps) on 16 vCPUs (AMD EPYC), summing to 4.5 min.", "r²SCAN single point with band energies (24 atoms, 360 k-points, bands at 218 k-points, spin-polarised): 98 s on 16 vCPUs (AMD EPYC).", "Together these used 4.4 vCPU-hours."]}}